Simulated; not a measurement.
{"formula": "SrAu4Si", "space_group": "Cmcm", "property": "optical response and colour of a metal", "method": {"name": "r²SCAN", "program": "dft", "known_error": "In our tests on 21 metals, its reflectance near 633 nm missed the measured one by 4 percentage points in the median, but by 19 to 28 in copper, TiN and AuAl₂, and in an earlier test by 38 in VN."}, "notes": ["The spectrum is that of independent particles, without local fields or spin–orbit coupling. The free electrons' damping isn't calculated, but taken as 0.1 eV. The transitions between bands are smeared by 0.1 eV, and their lifetimes, which would smooth peaks and dips, are left out.", "A reflectance is a flat surface's at normal incidence, and the colour is that of its mirror reflection in daylight. They and ε are means over polarisations. The film is free-standing and has that mean ε, and the sunlight is AM1.5G. The sphere is far smaller than the wavelength, and a value for a range is a mean over photon energy.", "r²SCAN puts the filled d bands of Au too high, so any transitions from them begin too low, in a true metal by some tenths of an eV.", "The lowest plasmon is taken as the first energy at which ε₁ rises through zero with an ε₂ under 2, or under 5 if that zero is sharp."], "structure": {"cell": {"a": 4.508, "b": 20.169, "c": 5.689}, "sites": [["Sr", "4c", 0, 0.3787, 0.25], ["Au", "4a", 0, 0, 0], ["Au", "4c", 0, 0.5549, 0.25], ["Au", "8f", 0, 0.2078, 0.5027], ["Si", "4c", 0, 0.1086, 0.25]], "relaxed_in": "r²SCAN", "starting_structure": "a calculated one from the Alexandria database"}, "values": {"unscreened_plasma_energy_of_free_electrons_eV": 3.78, "least_unscreened_plasma_energy_over_polarisations_eV": 3.24, "polarisation_of_plasmon_and_onset": "along a", "lowest_plasmon_eV": null, "interband_onset_eV": null, "reflectance_percent": {"450 nm": 59, "550 nm": 64, "633 nm": 68, "650 nm": 69}, "permittivity_at_633_nm": {"ε1": -12, "ε2": 15}, "interband_ε2": {"0.5 eV": 79, "0.75 eV": 66, "1 eV": 50, "1.25 eV": 43, "1.5 eV": 30, "2 eV": 14, "3 eV": 7.0, "5 eV": 4.6}, "plasmonic_quality_−ε1/ε2_at_633_nm": 0.83, "colour_CIELAB": {"L*": 84, "a*": 1, "b*": 6, "C*": 6}, "sunlight_absorbed_by_an_opaque_piece_percent": 33, "daylight_through_a_10_nm_film_percent": 32, "width_of_hyperbolic_range_eV": 0.0, "absorption_of_a_small_sphere_in_water_um2_per_um3": {"400 to 700 nm": 25, "700 to 1350 nm": 4.0}, "mean_interband_ε2_from_800_to_2500_nm": 53}, "ground_state": {"method": "r²SCAN", "program": "dft", "energy_above_hull_meV_per_atom": 61, "magnetic_order": "none"}, "notes_on_the_results": {"notes": ["The free electrons' plasma energy is 3.78 eV (4.7 along a, 3.2 along b and 3.3 along c). The plasmon is given for light polarised along a, where the crystal conducts best. That polarisation's ε₁ first rises through zero at 9.11 eV, but with an ε₂ of 2.2 that is too damped to count as a plasmon. With such a loss a zero counts only if its width is under a fifth of its energy, and this one's width is 5.28 eV. That polarisation has no plasmon up to 22 eV.", "For light polarised along a, the ε₂ of the transitions between bands is already over 1 at 0.3 eV, the lowest energy that is looked at, so no onset is given.", "At 633 nm, by axis, ε is −6.2 + 14i along a, −16 + 14i along b and −15 + 17i along c. Depending on the polarisation, it reflects 58% along a, 75% along b and 71% along c, a contrast of 17 points.", "The absorption of a small sphere of it in water has no strong, clear peak between 0.5 and 5 eV, but rises to 85 μm² per μm³ by 5 eV. The sphere's plasmon needs ε₁ near −3.5 and a small ε₂.", "From 4.98 eV to 8 eV, the highest that is looked at, ε₁ is negative for one polarisation and positive for another, and that is the widest of several such stretches. But to count as hyperbolic it has to be larger in size than ε₂ in both, and no such range is 0.05 eV wide. Within that stretch it comes nearest at 5.88 eV, where ε is −0.09 + 4.5i along a, 0.94 + 4.2i along b and −0.85 + 3.4i along c."]}, "run_times": {"this_property": ["r²SCAN single point with independent-particle optics (12 atoms, 280 k-points, 140-point k-mesh for the optics, 176 bands, k·p interpolation between the k-points): 2.2 min on 4 vCPUs (AMD EPYC)."]}}